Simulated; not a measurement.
{"formula": "SrPdAu", "space_group": "C2/m", "property": "electric field gradients and quadrupole couplings", "method": {"name": "r²SCAN", "program": "our DFT code", "known_error": "These runs use's own PAW data, which differ from the ground state's."}, "notes": ["The gradients are for atoms at rest. Vzz is the tensor's principal value of largest size. A coupling is the size of eQVzz/h, for the isotope's tabulated quadrupole moment Q (Stone, IAEA, INDC(NDS)-0833, 2021).", "Spin–orbit coupling is left out, which can move the gradients at and beside Au. In our tests it moved some heavy elements' by next to nothing, and Bi's in Bi₂Se₃ by over half."], "caution": "Some of these results are doubtful; see the notes after them.", "structure": {"cell": {"a": 10.898, "b": 4.632, "c": 7.551, "beta": 132.49}, "sites": [["Sr", "4i", 0.0441, 0, 0.2932], ["Pd", "4i", 0.3418, 0, 0.2924], ["Au", "4i", 0.3317, 0, 0.8835]], "relaxed_in": "r²SCAN", "starting_structure": "a calculated one from the Alexandria database"}, "values": {"sites": {"Sr": {"Vzz_1e21_V_per_m2": 0.94, "asymmetry": 0.22, "isotope": "87Sr", "quadrupole_coupling_size_MHz": 6.93, "highest_NQR_line_MHz": 1.15}, "Pd": {"Vzz_1e21_V_per_m2": 3.57, "asymmetry": 0.47, "isotope": "105Pd", "quadrupole_coupling_size_MHz": 57.0, "highest_NQR_line_MHz": 16.4}, "Au": {"Vzz_1e21_V_per_m2": 13.8, "asymmetry": 0.06, "Vzz_axis": "at 81° to its shortest bond (to Pd)", "isotope": "197Au", "quadrupole_coupling_size_MHz": 183, "highest_NQR_line_MHz": 91.4}}}, "ground_state": {"method": "r²SCAN", "program": "our DFT code", "energy_above_hull_meV_per_atom": 58, "magnetic_order": "none"}, "repeats": [{"of": "a calculation of field gradients", "report": ["Electric field gradients at Au, by VASP in r²SCAN, for the crystal at rest. Vzz is the tensor's principal value of largest size, in 10²¹ V/m², and η its asymmetry. C_Q is the size of eQVzz/h, for ¹⁹⁷Au, which has spin 3/2 and Q = +547 mb. Every atom is held where it was in our DFT code's calculation of the field gradients.", "Au: Vzz = +15.1 at 82° to its shortest bond (to Pd) and η = 0.07, so ¹⁹⁷Au has C_Q = 200 MHz and its NQR line at 100 MHz.", "Vzz at other sites: Sr +0.99, Pd +3.86.", "Spin–orbit coupling is left out, which can move the gradients at and beside Au.", "The number of sites follows from the structure, which the repeat holds, so it isn't checked.", "In our repeats of about 150 crystals, VASP's gradients of over 10²¹ V/m² at Os to Hg differed in size from those of our DFT code by a median 19%, and were the larger four times in five."]}], "notes_on_the_results": {"notes": ["By Löwdin's projections in our DFT code, Au's d orbitals hold 9.72 electrons, and dxy + dx²−y² − (dxz + dyz)/2 − dz² is −0.02, with z along the axis of Vzz. These counts move charge from anions to cations, so they compare only between sites with like neighbours, and to about 0.03 electron. A positive imbalance makes Vzz more positive, but uneven p orbitals, which aren't counted, often outweigh it.", "The gradient at Pd is what is left of large parts that cancel. In our repeats of gradients over 0.3 × 10²¹ V/m² that passed our other checks, our DFT code's and VASP's sizes differed by over a quarter at 3 of 36 sites of Pd.", "The gradient at Au is less sure than the known error says. Those of linear gold(I) were 11 to 38% too small, and those of square-planar gold(III) up to 1.9 mm/s off, most of all where the measured one is near zero.", "At Sr and Pd, a coarser mesh of k-points may change the gradient by up to a quarter, or by 0.04 × 10²¹ V/m² where it is small.", "The remaining notes are on the crystal's structure and ground state.", "Another structure of this formula, one from Alexandria in space group Imma, lies 37 meV per atom below the crystal."]}, "run_times": {"this_property": ["Our DFT code, r²SCAN single point with electric field gradients (6 atoms, 2,880 k-points): 42 s on 16 vCPUs (Intel Xeon).", "Our DFT code, r²SCAN single point with electric field gradients on a coarser k-mesh as a check (6 atoms, 1,372 k-points): 19 s on 4 vCPUs (AMD EPYC).", "Our DFT code, r²SCAN single point (6 atoms, 648 k-points): 55 s on 4 vCPUs (Intel Xeon).", "Together these used 16 vCPU-minutes."]}}